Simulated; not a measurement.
{"formula": "RbPaOCl4", "space_group": "C2/m", "property": "electric field gradients and quadrupole couplings", "method": {"name": "r²SCAN+rVV10", "program": "dft", "known_error": "In our tests on 74 crystals, 83 quadrupole couplings of various elements lay typically 10% from the measured ones, and within 25% four times in five, though small ones can be far off."}, "notes": ["The gradients are for atoms at rest. Vzz is the tensor's principal value of largest size. A coupling is the size of eQVzz/h, for the isotope's tabulated quadrupole moment Q (Stone, IAEA, INDC(NDS)-0833, 2021). A site's number counts its element's sites in the structure's order. The gradients are calculated with harder PAW data than usual, which can change the gradients at elements other than Pa by about a tenth.", "Spin–orbit coupling is left out, which can move the gradients at and beside Pa. In our tests it moved some heavy elements' by next to nothing, and Bi's in Bi₂Se₃ by over half.", "The remaining notes are on the crystal's structure and ground state.", "Few compounds of Pa have been made, so a missing competing phase is likelier than usual.", "Where empty 5f levels set the gap, that in r²SCAN+rVV10 can be far narrower than a hybrid functional's, and we haven't tested it against measurement.", "With spin–orbit coupling a gap in r²SCAN+rVV10 is usually too narrow, so it needn't be nearer the real one than the gap without."], "caution": "Some of these results are doubtful; see the notes after them.", "structure": {"cell": {"a": 12.089, "b": 4.167, "c": 7.931, "beta": 109.67}, "sites": [["Rb", "2a", 0, 0, 0], ["Pa", "2d", 0, 0.5, 0.5], ["O", "2c", 0, 0, 0.5], ["Cl", "4i", 0.3444, 0, 0.1784], ["Cl", "4i", 0.3503, 0, 0.6708]], "relaxed_in": "r²SCAN+rVV10", "starting_structure": "a guess, made by putting other elements into another crystal's structure, and relaxing or resizing it with learned potentials"}, "values": {"sites": {"Rb": {"Vzz_1e21_V_per_m2": 1.12, "asymmetry": 1.0, "isotope": "87Rb", "quadrupole_coupling_size_MHz": 3.62, "highest_NQR_line_MHz": 2.09}, "Pa": {"Vzz_1e21_V_per_m2": 30.4, "asymmetry": 0.99}, "O": {"Vzz_1e21_V_per_m2": 1.36, "asymmetry": 0.24, "isotope": "17O", "quadrupole_coupling_size_MHz": 0.844, "highest_NQR_line_MHz": 0.25}, "Cl1": {"Vzz_1e21_V_per_m2": 3.97, "asymmetry": 0.49, "isotope": "35Cl", "quadrupole_coupling_size_MHz": 7.84, "highest_NQR_line_MHz": 4.08}, "Cl2": {"Vzz_1e21_V_per_m2": 3.89, "asymmetry": 0.47, "isotope": "35Cl", "quadrupole_coupling_size_MHz": 7.68, "highest_NQR_line_MHz": 3.98}}}, "ground_state": {"method": "r²SCAN+rVV10", "program": "dft", "energy_above_hull_meV_per_atom": 0, "magnetic_order": "none"}, "notes_on_the_results": {"notes": ["Where the asymmetry is near 1, Vzz's sign and axis say little.", "The remaining notes are on the crystal's structure and ground state.", "The crystal's strongest bonds, judged by their lengths, formed layers before its relaxation, and now form a three-dimensional network."]}, "run_times": {"this_property": ["r²SCAN+rVV10 single point with electric field gradients (7 atoms, 225 k-points, 800 eV cutoff): 3.2 min on 4 vCPUs (Intel Xeon)."]}}